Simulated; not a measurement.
{"formula": "Sr2In2O5", "space_group": "C2/m", "property": "point defect", "of": {"defect": "interstitial O"}, "method": {"name": "HSE06 supercell at one k-point, with the atoms held where r²SCAN left them after a search in PBEsol, and corrected for its size", "program": "VASP 6.6.1, with our DFT code for the band gap and the permittivities, and pydefect 0.10.1 for the correction"}, "notes": ["Charges from +2 to −2 were calculated, in a supercell of 72 atoms whose images lie 10.6 Å apart. There, at one mean-value k-point, away from Γ, VASP relaxed 16 defect structures with PBEsol, and then, with r²SCAN, the best at each charge that the defect held. A relaxation stops, often at its first step in the second functional, once it is predicted to gain under 4 meV more in the first or 8 meV in the second, and that gain is counted. One that runs out of steps may have up to 50 meV left. The size correction (after Kumagai and Oba) uses a static permittivity of 10.8 to 18.6 by axis.", "Each charge's spin was chosen at a k-point that splits degenerate levels, and in PBEsol unless another came close there, so a higher one may be the true one. Only its likeliest places were calculated, so a lower one may have been missed. Only the nearest neighbours are listed, so longer bonds may be left out.", "The remaining notes are on the crystal's structure and ground state.", "The gap of an oxide of Zn, Cd, In or tetravalent Sn in r²SCAN is often half the real one."], "caution": "Some of these results are doubtful; see the notes after them.", "structure": {"cell": {"a": 11.621, "b": 4.124, "c": 6.694, "beta": 123.84}, "sites": [["Sr", "4i", 0.3756, 0, 0.7252], ["In", "4i", 0.1117, 0, 0.8079], ["O", "2a", 0, 0, 0], ["O", "4i", 0.122, 0, 0.4998], ["O", "4i", 0.3497, 0, 0.0836]], "relaxed_in": "r²SCAN", "starting_structure": "a calculated one from the Alexandria database"}, "values": {"host_band_gap_eV": 3.03, "stable_charges": [1, 0, -2], "further_charges_may_be_stable": true, "transition_levels": [{"charges": "+1/0", "above_valence_band_eV": 0.4, "below_conduction_band_eV": 2.63}, {"charges": "0/-2", "above_valence_band_eV": 2.28, "below_conduction_band_eV": 0.75}]}, "ground_state": {"method": "r²SCAN", "program": "our DFT code", "energy_above_hull_meV_per_atom": 87, "magnetic_order": "none"}, "notes_on_the_results": {"notes": ["VASP then ran HSE06 on four of the defect's structures and on the perfect cell, with the atoms held. Those are the states that were stable in r²SCAN or might become so, and the hybrid hasn't tested any other charge. The valence-band top is the perfect cell's highest level, moved by r²SCAN's step from its k-point to the true top, and the gap of 3.0 eV is HSE06's by our DFT code.", "As the Fermi level rises through the gap, the defect's charge goes from +1 to 0, then −2. (+1/0) lies 0.40 eV above the valence-band top and 2.63 eV below the conduction-band bottom. (0/−2) lies 2.28 eV above the valence-band top and 0.75 eV below the conduction-band bottom. It takes more than one electron at once, but there the charge −1 lies 0.03 eV higher, so near that a negative U isn't shown.", "Counting from the valence-band top, the study from r²SCAN's energies, in the same gap, has (+1/0) at 0.64 eV; (0/−1) at 2.08 eV; (−1/−2) at 2.25 eV.", "At a charge of −2, it has 3 In at 2.34 to 2.52 Å, 3 Sr at 2.43 to 2.52 Å and 4 O at 2.48 to 2.76 Å. At a charge of 0, it has 1 O at 1.52 Å. At a charge of +1, with one unpaired electron and 75% of the atoms' spin on three O, it has 1 O at 1.42 Å, and one O atom has moved 0.7 Å away from it.", "At a charge of +1, HSE06 leaves a force of 2.4 eV/Å, net of any in the perfect cell, on an atom, so that state might gain up to some tenths of an eV by relaxing.", "In the study in r²SCAN, the last hole at a charge of +1 is bound hardly more deeply, if at all, than one that traps itself in the perfect crystal, which gains 0.55 eV with its self-interaction avoided. So it may belong or pass to the host, and that charge may not be stable. HSE06 often makes so wide a gap too narrow, by a few tenths of an eV or, in the widest, by over 2 eV, so levels may lie further from one edge or both than is given, and one just inside the true gap may be missed.", "The remaining notes are on the crystal's structure and ground state.", "Another structure of this formula, a measured one (COD 2002271) in space group Ima2, lies 41 meV per atom below the crystal."], "on_the_method": {"known_error": "This sort of defect wasn't checked systematically, but donors' levels deeper than 0.1 eV were 0.3 eV from measured ones on average, and anion vacancies' 0.5 eV."}}, "run_times": {"this_property": ["Our DFT code, r²SCAN single point (9 atoms, 72 k-points): 4 s on 4 vCPUs (AMD EPYC).", "Our DFT code, HSE06 single point with band energies (9 atoms, 72 k-points, bands at 3 k-points): 80 s on 16 vCPUs (Intel Xeon).", "Our DFT code, r²SCAN single point with band energies (9 atoms, 135 k-points, bands at 4 k-points): 4 s on 4 vCPUs (AMD EPYC).", "Our DFT code, r²SCAN DFPT Γ-point phonons, permittivity and Born charges with their ground state (9 atoms, 120 k-points, further k-points of its own for the field's response): 32 s on 16 vCPUs (AMD EPYC).", "pydefect, finite-size charge corrections, 18 runs: 2 to 3 s each on 4 vCPUs (AMD EPYC), summing to 39 s.", "Its runs, timed or not, include those on the perfect crystal, and the semilocal search for the defect's structures."]}}